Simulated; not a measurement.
{"formula": "UPdCu4", "space_group": "F-43m", "property": "Bader charges", "method": {"name": "r²SCAN, with Bader's analysis of the density", "program": "our DFT code", "known_error": "In our tests on over 100 crystals, our DFT code's and VASP's mean charges of an element differed by 0.01 e in the median, and by about 0.3 e at most, in perchlorates, where our DFT code's match a calculation with all the electrons."}, "notes": ["A Bader charge is not an oxidation state: in a salt it's usually smaller, and in an alloy it also counts how the atoms share the space.", "Our own script averages the atoms' charges, and gives any maximum of the density on a bond between two like atoms of a non-metal or metalloid to those atoms.", "Electrons between the atoms, as in an electride, count as an atom's unless the density has a maximum there.", "The values leave out spin–orbit coupling.", "The remaining notes are on the crystal's structure and ground state.", "A partly filled 5f shell has several states in r²SCAN, and a calculation can end in one that is up to 0.1 eV per atom above the lowest, with another gap and another ranking of the magnetic orders. In our tests, r²SCAN's volumes for metals with moments on uranium ran from 4% too small to 7% too large.", "DFT can miss strong correlation in the 5f bands of uranium, so the real states at the Fermi level may be quite different.", "r²SCAN can give a metal moments that are too large, or that the real one lacks, and can choose the wrong order."], "caution": "The crystal's structure or ground state is in some doubt; see the notes after the results.", "values": {"mean_charges_e": {"U": 1.47, "Pd": -0.63, "Cu": -0.21}, "mean_basin_volumes_Å3": {"U": 19.0, "Pd": 18.4, "Cu": 12.6}}, "structure": {"cell": {"a": 7.05}, "sites": [["U", "4a", 0, 0, 0], ["Pd", "4c", 0.25, 0.25, 0.25], ["Cu", "16e", 0.624, 0.624, 0.624]], "relaxed_in": "r²SCAN", "starting_structure": "a calculated one from the Materials Project"}, "ground_state": {"method": "r²SCAN", "program": "our DFT code", "energy_above_hull_meV_per_atom": 5, "magnetic_order": "antiferromagnetic"}, "notes_on_the_results": {"notes": ["The remaining notes are on the crystal's structure and ground state.", "The ground state's moments on uranium are the spins alone, without the orbital moments that spin–orbit coupling brings. The real moments on uranium, and their order, may be quite different, and in many such metals they vanish."]}, "run_times": {"this_property": ["Our DFT code, r²SCAN single point with Bader charges (24 atoms, 256 k-points, spin-polarised): 2.4 min on 16 vCPUs (AMD EPYC)."]}}